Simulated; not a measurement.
{"formula": "KAl9O14", "space_group": "P2_1/c", "property": "band gap under pressure", "method": {"name": "r²SCAN, from cells of slightly less and more volume with the shape and atoms relaxed, at 0 K", "program": "dft", "known_error": "In our tests of r²SCAN on nine mostly stiff crystals without moments, the gap's dE/d ln V was on average 1.0 eV from the measured one and its dE/dP 7 meV per GPa, though a soft crystal's error per GPa can be many times that."}, "notes": ["The remaining notes are on the crystal's structure and ground state.", "The gap in r²SCAN is typically 20 to 30% too narrow, by our tests."], "values": {"gap_slope_with_pressure_meV_per_GPa": 35.8, "gap_slope_with_log_volume_eV": -5.82, "least_direct_gap_slope_with_log_volume_eV": -5.75, "hydrostatic_bulk_modulus_GPa": 162}, "structure": {"cell": {"a": 8.197, "b": 7.68, "c": 9.694, "beta": 121.76}, "sites": [["K", "2a", 0, 0, 0], ["Al", "2b", 0.5, 0, 0], ["Al", "4e", 0.1739, 0.0024, 0.6716], ["Al", "4e", 0.1762, 0.1884, 0.4075], ["Al", "4e", 0.2293, 0.6655, 0.8784], ["Al", "4e", 0.4345, 0.3233, 0.7785], ["O", "4e", 0.0794, 0.7073, 0.2101], ["O", "4e", 0.0959, 0.5628, 0.9492], ["O", "4e", 0.2455, 0.1027, 0.8744], ["O", "4e", 0.2541, 0.2059, 0.6147], ["O", "4e", 0.2941, 0.0415, 0.3323], ["O", "4e", 0.4067, 0.7133, 0.5385], ["O", "4e", 0.4275, 0.5831, 0.2888]], "relaxed_in": "r²SCAN", "starting_structure": "a measured one from the Crystallography Open Database"}, "ground_state": {"method": "r²SCAN", "program": "dft", "energy_above_hull_meV_per_atom": 16, "band_gap_eV": 4.99, "magnetic_order": "none"}, "notes_on_the_results": {"notes": ["With 2% less and more volume (steps of 0.02 in ln V), and the shape and atoms relaxed, the pressure changes by +3.33 and −3.16 GPa, which is a bulk modulus of 162 GPa. Each 1% of volume changes a by 0.39%, b by 0.39% and c by 0.31%, and the angles too.", "The r²SCAN gap changes by +117 meV when squeezed and by −116 meV when stretched, so dE/d ln V is −5.82 eV and dE/dP is 35.8 meV per GPa.", "The least direct gap changes by +115 meV when squeezed and by −115 meV when stretched, so its dE/d ln V is −5.75 eV and its dE/dP is 35.4 meV per GPa."]}, "run_times": {"this_property": ["r²SCAN relaxation in a fixed cell, 7 runs (48 atoms, 72 k-points): from 26 s (3 steps) to 53 s (5 steps) on 16 vCPUs (AMD EPYC), summing to 4.5 min.", "r²SCAN single point with band energies, 3 runs (48 atoms, 3×3×3 k-mesh, bands at 47 k-points): 19 to 27 s each on 16 vCPUs (AMD EPYC), summing to 66 s.", "Together these used 90 vCPU-minutes."]}}